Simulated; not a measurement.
{"formula": "KNdS2", "space_group": "R-3m", "property": "point defect", "of": {"defect": "S vacancy"}, "method": {"name": "DD-RSH-CAM supercell at one k-point, with the atoms held where r²SCAN+rVV10 left them after a search in PBEsol, and corrected for its size", "program": "VASP 6.6.1, with our DFT code for the band gap and the permittivities, and pydefect 0.10.1 for the correction", "known_error": "Seven anion vacancies' levels were 0.2 eV from measured ones on average."}, "notes": ["Charges from +2 to 0 were calculated, in a supercell of 48 atoms whose images lie 11.3 Å apart. There, at one mean-value k-point, away from Γ, VASP relaxed six defect structures with PBEsol, and then, with r²SCAN+rVV10, the best at each charge that the defect held. A relaxation stops, often at its first step in the second functional, once it is predicted to gain under 4 meV more in the first or 8 meV in the second, and that gain is counted. One that runs out of steps may have up to 50 meV left. The size correction (after Kumagai and Oba) uses a static permittivity of 7.2 to 14.5 by axis.", "The remaining notes are on the crystal's structure and ground state.", "Nd is calculated as trivalent, with its 4f electrons held in the core, so their moment and levels are left out. Its PAW file is pslibrary's, regenerated with an added f projector that was set by agreement with VASP.", "The gap in r²SCAN+rVV10 is usually too narrow, but the 4f levels that are left out, above all Pr's and Tb's, can really lie inside a wide gap, and make the real one narrower still."], "caution": "Some of these results are doubtful; see the notes after them.", "values": {"host_band_gap_eV": 3.87, "stable_charges": [2, 1, 0], "further_charges_may_be_stable": true, "transition_levels": [{"charges": "+2/+1", "above_valence_band_eV": 2.66, "below_conduction_band_eV": 1.21}, {"charges": "+1/0", "above_valence_band_eV": 3.48, "below_conduction_band_eV": 0.39}]}, "structure": {"cell": {"a": 4.17, "c": 21.857}, "sites": [["K", "3a", 0, 0, 0], ["Nd", "3b", 0, 0, 0.5], ["S", "6c", 0, 0, 0.237]], "relaxed_in": "r²SCAN+rVV10", "starting_structure": "a measured one from the Crystallography Open Database"}, "ground_state": {"method": "r²SCAN+rVV10", "program": "our DFT code", "energy_above_hull_meV_per_atom": 0, "magnetic_order_without_4f_moments": "none"}, "notes_on_the_results": {"notes": ["VASP then ran DD-RSH-CAM on three of the defect's structures and on the perfect cell, with the atoms held. Those are the states that were stable in r²SCAN or might become so, and the hybrid hasn't tested any other charge. The valence-band top is the perfect cell's highest level, moved by r²SCAN's step from its k-point to the true top, and the gap of 3.9 eV is DD-RSH-CAM's by our DFT code. The 4f electrons of Nd are held in the core, so any band edge, level or trapping that they would bring is left out. DD-RSH-CAM's share of exact exchange falls from 100% at short range to 22% at long range, which is the inverse of the crystal's electronic permittivity, and is half way between at 0.4 Å.", "As the Fermi level rises through the gap, the defect's charge goes from +2 to +1, then 0. (+2/+1) lies 2.66 eV above the valence-band top and 1.21 eV below the conduction-band bottom. (+1/0) lies 3.48 eV above the valence-band top and 0.39 eV below the conduction-band bottom. No negative state was found to be stable in the gap.", "Counting from the valence-band top, the study from r²SCAN+rVV10's energies, in HSE06's gap of 3.1 eV, has (+2/+1) at 1.89 eV; (+1/0) at 2.92 eV. That puts (+2/+1) 1.24 eV and (+1/0) 0.21 eV below HSE06's conduction-band bottom.", "At a charge of +2, its 3 nearest Nd (at first 2.86 Å away) move about 0.3 Å outwards, and its 3 nearest K (at first 3.20 Å away) move about 0.15 Å outwards. At a charge of +1, with one unpaired electron and 62% of the atoms' spin on three Nd, its 3 nearest Nd (at first 2.86 Å away) move about 0.1 Å outwards, and its 3 nearest K (at first 3.20 Å away) move about 0.05 Å outwards. At a charge of 0, its 3 nearest Nd (at first 2.86 Å away) move by under 0.05 Å on average, and its 3 nearest K (at first 3.20 Å away) move about 0.05 Å inwards.", "No run was made at a negative charge, since the search stops where PBEsol shows no level of the defect's own for more electrons, so such a state isn't ruled out.", "The remaining notes are on the crystal's structure and ground state.", "Learned potentials relaxed some other structures of this formula and put them higher, and DFT didn't calculate them, so one may still be lower."]}, "run_times": {"this_property": ["Our DFT code, r²SCAN DFPT permittivity and Born charges with their ground state (4 atoms, 108 k-points, 144-point k-mesh for the field's response in a reduced basis, 400-point k-mesh for the sum of the electric susceptibility): 47 s on 4 vCPUs (AMD EPYC).", "Our DFT code, RPA@r²SCAN dielectric matrix at one q-point with its ground state (4 atoms, 4 k-points, 985 empty bands, 150 eV screening cutoff): 8 s on 16 vCPUs (Intel Xeon).", "Our DFT code, DD-RSH-CAM single point (4 atoms, 108 k-points): 18 s on 16 vCPUs (Intel Xeon).", "Our DFT code, r²SCAN single point, 2 runs (4 atoms): 9 s (108 k-points) and 13 s (392 k-points) on 4 vCPUs (Intel Xeon).", "Our DFT code, r²SCAN single point with band energies, 3 runs (4 atoms): from 6 s (108 k-points, bands at 8 k-points) to 12 s (196 k-points, bands at 4 k-points) on 4 vCPUs (Intel Xeon), summing to 28 s.", "Our DFT code, HSE06 single point (4 atoms, 108 k-points): 22 s on 16 vCPUs (Intel Xeon).", "Our DFT code, r²SCAN DFPT Γ-point phonons, permittivity and Born charges with their ground state (4 atoms, 108 k-points, 144-point k-mesh for the field's response in a reduced basis, 400-point k-mesh for the sum of the electric susceptibility): 4.4 min on 4 vCPUs (Intel Xeon).", "pydefect, finite-size charge corrections, 8 runs: 2 to 3 s each on 4 vCPUs (Intel Xeon), summing to 18 s.", "Its runs, timed or not, include those on the perfect crystal, and the semilocal search for the defect's structures."]}}